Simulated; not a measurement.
{"formula": "AgZr4S8", "space_group": "R-3m", "property": "plasma frequency and Fermi velocity", "method": {"name": "r²SCAN", "program": "The DFT code and BoltzTraP2 26.3.1", "known_error": "In our tests on 28 metals, its plasma frequencies missed the measured ones by 13% in the median and were mostly too high, most of all in the magnets Fe and FeSn, at 1.7 and 2.6 times the measured."}, "notes": ["BoltzTraP2 interpolated the bands from 580 irreducible k-points. The sums over the Fermi surface are at 300 K, without spin–orbit coupling. The plasma frequency is Drude's, unscreened. All electrons are taken to have one mean free path λ, which isn't calculated. Correlations that make electrons heavier are left out."], "values": {"plasma_frequency_eV": 2.09, "rms_fermi_velocity_1e5_m_per_s": 3.03, "resistivity_times_mean_free_path_1e-16_ohm_m2": 35.7, "lowest_plasma_frequency_eV": 0.8, "highest_plasma_frequency_eV": 2.49, "resistivity_times_mean_free_path_along_best_axis_1e-16_ohm_m2": 25.2, "resistivity_times_mean_free_path_along_worst_axis_1e-16_ohm_m2": 208}, "structure": {"cell": {"a": 7.343, "c": 19.442}, "sites": [["Ag", "3a", 0, 0, 0], ["Zr", "3b", 0, 0, 0.5], ["Zr", "9d", 0.5, 0, 0.5], ["S", "6c", 0, 0, 0.2416], ["S", "18h", 0.166, 0.834, 0.576]], "relaxed_in": "r²SCAN", "starting_structure": "a calculated one from the Alexandria database"}, "ground_state": {"method": "r²SCAN", "program": "dft", "energy_above_hull_meV_per_atom": 55, "magnetic_order": "none"}, "notes_on_the_results": {"notes": ["The plasma frequency is 2.49 eV in the ab plane and 0.80 along c, with a root mean square of 2.09. On their own k-mesh, these sums have 0.42 states per eV and atom at the Fermi level.", "The resistivity times λ is 25.2 × 10⁻¹⁶ Ω m² in the ab plane and 208 along c, with a harmonic mean of 35.7.", "The remaining notes are on the crystal's structure and ground state.", "Another structure of this formula, one built by analogy with a form of CuZr₄S₈, in space group F-43m, lies 36 meV per atom below the crystal.", "The ground state's Fermi level lies about 0.4 eV above a gap of about 1.1 eV, with 1 electron between them for every 13 atoms."]}, "run_times": {"this_property": ["r²SCAN single point with band energies, 7 runs (13 atoms, 162 k-points): from 8 s (bands at 40 k-points) to 43 s (bands at 580 k-points) on 16 vCPUs, summing to 2.4 min.", "BoltzTraP2, band interpolation and Boltzmann transport, 4 runs (13 atoms, 5 bands): from 2 s (85 irreducible k-points) to 4 s (580 irreducible k-points) on 4 vCPUs (AMD EPYC), summing to 12 s.", "Together these used 39 vCPU-minutes."]}}